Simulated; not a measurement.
{"formula": "Dy2NiAs2", "space_group": "P6_3/mmc", "property": "Seebeck coefficient against doping and temperature", "of": {"carriers": "electrons"}, "method": {"name": "Boltzmann equation at a constant relaxation time, on HSE06's bands without spin–orbit coupling, as our own script fitted them to its levels and r²SCAN's", "program": "Our DFT code and BoltzTraP2 26.3.1", "known_error": "In our tests on five undoped semimetals at 300 K, it had the wrong sign in two, and missed the measured coefficients by 8 to 79 μV/K, while it gave another, Fe₂VAl, a false gap of about 1 eV. In later tests with our DFT code on ScAs and WSi₂, whose bands overlap by over 1 eV, it had the right signs, and missed their small coefficients by up to 7 μV/K. Our only test on a doped crystal whose bands overlap by over 0.1 eV in r²SCAN was Cu₃SbSe₄, which is really a semiconductor, and there it missed measured coefficients by up to 370 μV/K. Those tests were with spin–orbit coupling."}, "notes": ["Each mass is that of one parabolic band with as many electrons and the same conductivity or Seebeck coefficient. Those are of the electrons alone, and count the undoped crystal's own among them.", "The values without an axis are for grains of all orientations side by side.", "While one sign of carrier conducts, the coefficient depends on how the relaxation time changes with energy, and not on its length. The second set of values has scattering in proportion to the density of states, which in doped crystals missed measurements by more, nearly always falling short, and sometimes had the wrong sign. Among undoped semimetals it had the measured sign in CoSi, NbP, NbAs, TaAs and ScAs, but on r²SCAN's bands not in Fe₂VAl.", "Doping only moves the Fermi level in the static crystal's bands, which is crude at 10²¹ per cm³. Phonon drag and polarons are left out, and whether the crystal can be so doped or so heated isn't calculated.", "The remaining notes are on the crystal's structure and ground state.", "Dy is calculated as trivalent, with its 4f electrons held in the core, so their moment and levels are left out. Its PAW file is pslibrary's, regenerated with an added f projector that was set by agreement with VASP."], "caution": "Some of these results are doubtful; see the notes after them.", "structure": {"cell": {"a": 4.073, "c": 14.223}, "sites": [["Dy", "4f", "1/3", "2/3", 0.6175], ["Ni", "2b", 0, 0, 0.25], ["As", "2a", 0, 0, 0], ["As", "2c", "1/3", "2/3", 0.25]], "relaxed_in": "r²SCAN", "starting_structure": "a calculated one from the Materials Project"}, "values": {"net_doping_per_cm3": [1e+18, 1e+19, 1e+20, 1e+21], "seebeck_coefficient_microvolt_per_K": {"300 K": [-10, -11, -12, -19], "600 K": [-20, -20, -22, -30], "900 K": [-25, -25, -27, -37]}, "seebeck_coefficient_with_scattering_by_density_of_states_microvolt_per_K": {"300 K": [15, 15, 17, -7], "600 K": [13, 13, 12, -4], "900 K": [15, 15, 14, -1]}, "seebeck_coefficient_by_axis_microvolt_per_K": {"a": {"300 K": [-10, -10, -12, -21], "600 K": [-18, -18, -20, -33], "900 K": [-21, -21, -23, -38]}, "c": {"300 K": [-13, -13, -12, -7], "600 K": [-31, -30, -29, -19], "900 K": [-49, -49, -47, -35]}}, "conductivity_over_relaxation_time_1e18_per_ohm_m_s": {"300 K": [84, 85, 86, 110], "600 K": [88, 88, 89, 110], "900 K": [92, 92, 93, 110]}, "conductivity_over_relaxation_time_by_axis_1e18_per_ohm_m_s": {"a": {"300 K": [100, 100, 100, 130], "600 K": [110, 110, 110, 130], "900 K": [120, 120, 120, 140]}, "c": {"300 K": [48, 48, 49, 54], "600 K": [46, 46, 47, 54], "900 K": [43, 43, 44, 53]}}, "undoped_seebeck_coefficient_microvolt_per_K": {"300 K": -10, "600 K": -20, "900 K": -25}, "undoped_seebeck_coefficient_with_scattering_by_density_of_states_microvolt_per_K": {"300 K": 15, "600 K": 13, "900 K": 15}, "undoped_seebeck_coefficient_by_axis_microvolt_per_K": {"a": {"300 K": -10, "600 K": -18, "900 K": -20}, "c": {"300 K": -13, "600 K": -31, "900 K": -49}}, "undoped_conductivity_over_relaxation_time_1e18_per_ohm_m_s": {"300 K": 84, "600 K": 88, "900 K": 92}, "undoped_conductivity_over_relaxation_time_by_axis_1e18_per_ohm_m_s": {"a": {"300 K": 100, "600 K": 110, "900 K": 120}, "c": {"300 K": 48, "600 K": 46, "900 K": 43}}, "undoped_carriers_of_each_sign_per_cm3": {"300 K": 6.8e+20, "600 K": 7.5e+20, "900 K": 8.3e+20}, "fermi_level_above_the_conduction_band_bottom_eV": {"300 K": [0.3, 0.3, 0.31, 0.4], "600 K": [0.29, 0.29, 0.3, 0.4], "900 K": [0.28, 0.28, 0.29, 0.39]}, "conductivity_mass_in_electron_masses": {"300 K": [0.56, 0.56, 0.57, 0.63], "600 K": [0.58, 0.58, 0.58, 0.64], "900 K": [0.6, 0.6, 0.61, 0.66]}, "seebeck_mass_in_electron_masses": {"300 K": [1.2, 1.2, 1.3, 1.8], "600 K": [1.3, 1.3, 1.3, 1.6], "900 K": [1.3, 1.3, 1.4, 1.5]}, "highest_power_factor_over_relaxation_time_1e10_W_per_m_K2_s": {"300 K": 3.7, "600 K": 9.8, "900 K": 15}, "doping_at_that_power_factor_per_cm3": {"300 K": 1e+21, "600 K": 1e+21, "900 K": 1e+21}, "seebeck_coefficient_at_that_power_factor_microvolt_per_K": {"300 K": -19, "600 K": -30, "900 K": -37}, "overlap_of_these_bands_eV": 0.98}, "ground_state": {"method": "r²SCAN", "program": "our DFT code", "energy_above_hull_meV_per_atom": 27, "magnetic_order_without_4f_moments": "none"}, "notes_on_the_results": {"notes": ["The bands are r²SCAN's, corrected by a fit to HSE06's own levels at 40 k-points. Near the edges the fit misses a point that is left out of it by about 2 meV, on average.", "The bands have an overlap of 0.98 eV, against an overlap of 1.03 eV in r²SCAN. A narrow gap or an overlap can change much with the method, and these results with it. The 4f electrons of Dy are held in the core. That leaves out their moments, which would scatter the carriers, and their levels, which may lie in the gap and trap them.", "Within 0.3 eV of their bottom, the conduction bands have minima at M (3 valleys). Valleys with a barrier of under 15 meV between them count as one.", "These bands leave out spin–orbit coupling, which our DFT code can't give with the PAW files that we made to hold 4f in the core. It would change the coefficient wherever it splits or moves a band's edge. In VASP's r²SCAN, the bands have an overlap of 1.07 eV with it, and an overlap of 1.03 eV without.", "BoltzTraP2 interpolated the bands from 640 k-points that symmetry leaves distinct, and misses further points in and around the overlap by about 3 meV.", "If the real crystal has a gap, even HSE06 may leave it too narrow or closed, since the structure was relaxed without one, which can move the bonds that set it.", "The undoped crystal's own electrons and holes change the coefficient by 10 μV/K or more up to 10²¹ per cm³ at 300 K, up to 10²¹ at 600 K and up to 10²¹ at 900 K, and the second set's often at heavier doping and lower temperature too. Those values hang on the overlap, and on giving electrons and holes the same relaxation time.", "The undoped values hang on the overlap, and the coefficient above all on the assumption that electrons and holes have the same relaxation time. At 300, 600 and 900 K the two sets disagree even in its sign, so the bands alone don't settle it.", "The highest power factor is sought among the dopings of 10¹⁷ to 10²¹ per cm³ that give the coefficient the carriers' own sign, and leave the Fermi level within 0.5 eV of the overlap. At 300, 600 and 900 K it is still rising at one of those limits. At 300, 600 and 900 K its coefficient is under 100 μV/K in size, so the carriers' own conduction of heat would leave a poor thermoelectric."]}, "run_times": {"this_property": ["Our DFT code, r²SCAN single point with band energies, 5 runs (10 atoms, 300 k-points): from 15 s (bands at 4 k-points) to 43 s (bands at 84 k-points) on 4 vCPUs (Intel Xeon), summing to 2.1 min.", "Our DFT code, r²SCAN single point with band energies, 5 runs (10 atoms, 300 k-points): from 14 s (bands at 164 k-points) to 18 s (bands at 123 k-points) on 16 vCPUs (Intel Xeon), summing to 78 s.", "Gaussian-process model of a hybrid's correction to the bands, 3 runs: 2 s each on 4 vCPUs (AMD EPYC), summing to 6 s.", "Our DFT code, HSE06 single point with band energies, 2 runs (10 atoms, 50 k-points, light settings): 3.6 min (bands at 12 k-points) and 4.3 min (bands at 18 k-points) on 16 vCPUs (Intel Xeon).", "BoltzTraP2, band interpolation and Boltzmann transport (10 atoms, 14 bands, 640 irreducible k-points): 36 s on 4 vCPUs (AMD EPYC).", "BoltzTraP2, band interpolation and search for valleys (10 atoms, 14 bands, 640 irreducible k-points): 23 s on 4 vCPUs (AMD EPYC).", "Together these used 2.7 vCPU-hours."]}}